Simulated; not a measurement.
{"formula": "LaCo2P2", "space_group": "I4/mmm", "property": "plasma frequency and Fermi velocity", "method": {"name": "r²SCAN", "program": "The DFT code and BoltzTraP2 26.3.1", "known_error": "In our tests on 28 metals, its plasma frequencies missed the measured ones by 13% in the median and were mostly too high, most of all in the magnets Fe and FeSn, at 1.7 and 2.6 times the measured."}, "notes": ["BoltzTraP2 interpolated the bands from 140 irreducible k-points. The sums over the Fermi surface are at 300 K, without spin–orbit coupling. The plasma frequency is Drude's, unscreened. All electrons are taken to have one mean free path λ, which isn't calculated. Correlations that make electrons heavier are left out.", "These are the figures of the magnetic order that is given, and can change much with that order.", "The remaining notes are on the crystal's structure and ground state.", "r²SCAN can give a metal moments that are too large, or that the real one lacks, and can choose the wrong order."], "caution": "The crystal's structure or ground state is in some doubt; see the notes after the results.", "structure": {"cell": {"a": 3.805, "c": 11.012}, "sites": [["La", "2a", 0, 0, 0], ["Co", "4d", 0, 0.5, 0.25], ["P", "4e", 0, 0, 0.3503]], "relaxed_in": "r²SCAN", "starting_structure": "a calculated one from the Materials Project"}, "values": {"plasma_frequency_eV": 3.71, "rms_fermi_velocity_1e5_m_per_s": 4.19, "resistivity_times_mean_free_path_1e-16_ohm_m2": 15.8, "lowest_plasma_frequency_eV": 2.56, "highest_plasma_frequency_eV": 4.16, "resistivity_times_mean_free_path_along_best_axis_1e-16_ohm_m2": 12.9, "resistivity_times_mean_free_path_along_worst_axis_1e-16_ohm_m2": 29.1}, "ground_state": {"method": "r²SCAN", "program": "dft", "energy_above_hull_meV_per_atom": 0, "magnetic_order": "antiferromagnetic", "kind_of_order_is_decided_in_this_method": false}, "notes_on_the_results": {"notes": ["The plasma frequency is 4.16 eV in the ab plane and 2.56 along c, with a root mean square of 3.71.", "The resistivity times λ is 12.9 × 10⁻¹⁶ Ω m² in the ab plane and 29.1 along c, with a harmonic mean of 15.8.", "The remaining notes are on the crystal's structure and ground state.", "Learned potentials relaxed some other structures of this formula and put them higher, and DFT didn't calculate them, so one may still be lower.", "The magnetic order is undecided, since the lowest states are too close to rank with confidence."]}, "run_times": {"this_property": ["r²SCAN single point with band energies, 3 runs (10 atoms, 600 k-points, spin-polarised): from 28 s (bands at 56 k-points) to 53 s (bands at 140 k-points) on 16 vCPUs (AMD EPYC), summing to 2.0 min.", "BoltzTraP2, band interpolation and Boltzmann transport, 2 runs (10 atoms): 7 s (12 bands, 56 irreducible k-points) and 8 s (14 bands, 140 irreducible k-points) on 4 vCPUs (Intel Xeon).", "Together these used 34 vCPU-minutes."]}}